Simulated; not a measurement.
{"property": "formation energy and charge levels of a defect in a 2D semiconductor or insulator", "host": "monolayer h-BN (honeycomb)", "formula": "BN", "defect": "Cu on a site of B beside an adatom of H", "symbol": "Cu_B–H_ad", "series": ["Atoms on a site of B, beside an adatom of H, in monolayer h-BN, with what is put in changing", "Monolayers with Cu on the site of a cation beside H as an adatom, with the host changing"], "method": "Plane-wave PAW DFT in our DFT code, on a free-standing monolayer that repeats only in its plane, with no symmetry and no vibrations. r²SCAN+rVV10 made 92 rough relaxations in a cell of 50 sites at one k-point, from different sites, remade bonds, random moves and net spins, and from the lowest neutral shapes among 120 relaxations in a learned potential. The search had no starts from the learned potential PET-MAD. In 3,051 other cases its starts gave a neutral form over 0.1 eV (4% of a typical gap) below the other first starts' in 1.0%, and such a form of another defect in 2.4%. That test covered only neutral states. r²SCAN+rVV10 relaxed the lowest few at each charge in the main cell of 162 sites at Γ, and HSE06, which has no dispersion here, relaxed the lowest few of those, and each charge's shape at the next. r²SCAN+rVV10 also tried HSE06's lowest. rev-vdW-DF2 relaxed only r²SCAN+rVV10's lowest, or failing that HSE06's. Each of these three functionals has its own lattice, which is held. Forces were brought under 0.025 eV/Å. The charges from −2 to +2 were tried. The screened hybrid is a single point on HSE06's structure. It is r²SCAN with a share of exact exchange that follows the sheet's calculated screening, from 18% at short range to 100% at long range. Spin–orbit coupling is only in the values that name it, which are single points with any moment along the normal. Each listed charge's lowest state in the main cell was tested by our DFT code's search for lower electronic states. A charged cell is corrected to a lone defect by our own form of the dielectric-slab correction (after Komsa and others, Phys. Rev. X 4, 031044), with r²SCAN+rVV10's static polarisabilities and the far atoms' potentials.", "lab_check_and_known_error": "This kind missed its lab check for levels, sites and ionisation energies, and passed it for the type of doping. The levels were measured by tunnelling in Mo and W dichalcogenides on substrates, while these sheets are free, and are themselves uncertain by 0.1 to 0.35 eV. With spin–orbit shifts added, HSE06's one-electron levels missed 21 measured depths by 0.30 eV on average (14% of the gap, against a mark of 10%), mostly by being shallower, and ordered 87% of clearly different pairs rightly. Its charge transition levels missed 12 by 0.29 eV (15%), the screened hybrid's by 0.27 (14%), and both ordered only 55% rightly. HSE06 had the measured type of doping in 24 of 26 cases, and the site, shape or spin in 10 of 14, some of them measured on thicker crystals, and two hosts' ionisation energies missed by 3% on average. Before doubtful measurements were set aside those were 25 of 29, 10 of 15 and, for three hosts, 6%. No formation energy was checked against a measurement. In r²SCAN+rVV10, and mostly in Mo and W dichalcogenides, a cell about twice as large moved formation energies and levels by 0.02 eV on average (under 1% of the mean energy or gap), though a shallow carrier's can move by 0.2. In that functional VASP repeated 49 formation energies to 0.02 eV on average (0.7% of their mean size), and 99 levels to under 0.01 eV (0.3% of the gap). In 59 cases from across this kind, a search with three times the starts found an HSE06 state that was over 0.1 eV lower (4% of a typical gap) at 10 of 195 charges, by up to 0.85 eV, though at none in a Mo or W dichalcogenide.", "definitions": "A defect counts as named while its guests stay near their sites and no other atom leaves its own by most of a bond. Other defects of the same atoms, such as swaps, weren't searched in full. Charge transition levels are thermodynamic, between the lowest shapes and spins found at each charge, and include the weakly screened energy of charging a sheet in vacuum. Of the band gaps, only the screened hybrid's and G₀W₀'s have that energy too, so a level just beyond another method's edge (a negative depth) can be inside a free sheet's gap. The screened hybrid's depths can be a few tenths of an eV too large, as its gap is mostly wider than G₀W₀'s and lacks spin–orbit coupling. A substrate or a dielectric would narrow the gap, and make donors and acceptors shallower. A carrier spreads over the cell if its mean weight on the outer half of the atoms is over 60% of that on all. A charge that is only such a carrier isn't counted, and a method that doesn't hold a charge has no value for its levels. A defect that is positive at mid-gap acts as a donor, and one that is negative as an acceptor, while a neutral one may still be a deep trap. There two charges are given where a level lies within 0.1 eV, and a neutral defect's spread carrier counts as given up. The screening length is 2π times the in-plane polarisability. One-electron levels are Kohn–Sham eigenvalues above that method's valence band, aligned by the far atoms with no charge correction. They're among the ten bands on either side of the last filled one, less those that spread over the cell. Without spin or spin–orbit coupling each holds two electrons. HSE06's solid reservoirs have r²SCAN+rVV10's cells, which are scaled to its own minimum unless they hold layers, chains or molecules. In a limit that is rich in one of the host's elements, the monolayer sets the other's, and no further compound is considered. A method in which the monolayer is unstable against its elements has no such limits. Heights count from the bent sheet, and nearest atoms are in Å from the defect's middle, with z along the normal. Moments are Hirshfeld's. A small v is a vacancy.", "notes": ["The bottom of this sheet's conduction band is a weakly bound state near the vacuum level, so depths from it are less sure.", "Cu_B–H_ad(+1) has another spin within 0.05 eV in HSE06, so its spin is undecided.", "Cu_B–H_ad(+1) bends or strains the whole cell, so its energy depends on the cell's size.", "Cu_B–H_ad(-1) bends or strains the whole cell, so its energy depends on the cell's size.", "At the charge +2, HSE06 didn't hold a further hole at the defect.", "In r²SCAN+rVV10 the level to the charge -2 lies well inside the conduction band, and isn't listed."], "host_values": {"lattice_constants_Å": {"HSE06": [2.495], "r²SCAN+rVV10": [2.499], "rev-vdW-DF2": [2.509]}, "bonds_in_HSE06_Å": {"B–N": [1.44]}, "band_gap_eV": {"HSE06": 5.67, "screened hybrid": 7.72, "r²SCAN+rVV10": 5.21, "rev-vdW-DF2": 4.36, "r²SCAN+rVV10 with spin–orbit coupling": 5.21, "G₀W₀ from r²SCAN, on HSE06's structure": 7.34}, "valence_band_from_the_vacuum_eV": {"HSE06": -6.57, "screened hybrid": -7.85, "r²SCAN+rVV10": -6.04, "rev-vdW-DF2": -5.97, "r²SCAN+rVV10 with spin–orbit coupling": -6.04}, "static_screening_length_in_r²SCAN+rVV10_Å": 8.6, "formation_energy_eV_per_formula_unit": {"HSE06": -2.67, "r²SCAN+rVV10": -2.69, "rev-vdW-DF2": -2.55}}, "formation_energy_when_neutral_eV": {"caution": "Some of these results are doubtful; see the notes after them.", "from fcc Cu, H₂ gas and α-B": {"HSE06": 6.28, "r²SCAN+rVV10": 6.46, "rev-vdW-DF2": 6.3}, "on the two limits": "They are lower bounds, since a guest's own compounds with the host's elements may form first, which can raise them by several eV.", "B-rich, with Cu from fcc Cu and H from H₂ gas": {"HSE06": 6.28, "r²SCAN+rVV10": 6.46, "rev-vdW-DF2": 6.3}, "N-rich, with Cu from fcc Cu and H from H₂ gas": {"HSE06": 3.61, "r²SCAN+rVV10": 3.77, "rev-vdW-DF2": 3.75}, "notes_on_the_results": {"caution": ["The defect bends or strains the whole cell, so its energies depend on the cell's size, and a substrate would change them."]}}, "energy_to_part_it_into_its_two_neutral_defects_eV": {"HSE06": 3.78, "r²SCAN+rVV10": 3.38, "rev-vdW-DF2": 3.54}, "charge_with_the_Fermi_level_at_mid_gap": {"HSE06": "0", "screened hybrid": "0", "r²SCAN+rVV10": "0", "rev-vdW-DF2": "0"}, "charges_stable_within_the_gap": {"HSE06": [0, -1], "screened hybrid": [1, 0, -1]}, "charge_transition_levels": [{"transition": "(+1/0)", "from_the_vacuum_eV": {"HSE06": -6.83, "screened hybrid": -6.89, "r²SCAN+rVV10": -6.44, "r²SCAN+rVV10 with spin–orbit coupling": -6.44}, "above_the_valence_band_eV": {"HSE06": -0.27, "screened hybrid": 0.96, "r²SCAN+rVV10": -0.4, "r²SCAN+rVV10 with spin–orbit coupling": -0.4}, "below_the_conduction_band_eV": {"HSE06": 5.93, "screened hybrid": 6.76, "r²SCAN+rVV10": 5.6, "r²SCAN+rVV10 with spin–orbit coupling": 5.6}}, {"transition": "(0/-1)", "from_the_vacuum_eV": {"HSE06": -2.94, "screened hybrid": -2.92, "r²SCAN+rVV10": -2.8, "rev-vdW-DF2": -3.19, "r²SCAN+rVV10 with spin–orbit coupling": -2.8}, "above_the_valence_band_eV": {"HSE06": 3.63, "screened hybrid": 4.93, "r²SCAN+rVV10": 3.24, "rev-vdW-DF2": 2.79, "r²SCAN+rVV10 with spin–orbit coupling": 3.24}, "below_the_conduction_band_eV": {"HSE06": 2.04, "screened hybrid": 2.79, "r²SCAN+rVV10": 1.96, "rev-vdW-DF2": 1.58, "r²SCAN+rVV10 with spin–orbit coupling": 1.96}}], "agreement_of_the_methods": "HSE06, r²SCAN+rVV10 and rev-vdW-DF2 agree on the sign of the formation energy from the elements, and span 0.18 eV, or 3% of the largest. HSE06, screened hybrid, r²SCAN+rVV10 and rev-vdW-DF2 agree on its charge at mid-gap. From the vacuum, the 3 functionals' (+1/0) levels span 0.45 eV, or 8% of HSE06's gap. From the vacuum, the 4 functionals' (0/-1) levels span 0.39 eV, or 7% of HSE06's gap.", "states": [{"charge": 1, "method": "HSE06", "net_spin_μB": 2, "structure": "One Cu lies 1.10 Å along the normal and 0.13 Å sideways from a site of B, with 3 N at 1.83 (×2) and 1.98 Å. One H lies 0.95 Å along the normal and 0.74 Å sideways from a site of B, with 1 N at 1.02 Å. The sheet bends by 0.6 Å across the cell. The Cu and the H are 2.23 Å apart.", "largest_moments_μB": ["Cu 0.68", "N 0.40", "N 0.40", "N 0.15"], "Bader_charges_e": ["Cu +0.99", "H +0.43"], "one_electron_levels_in_the_gap_eV": {"HSE06": ["3.64: up, empty, 65% on Cu, 19% on N, 12% on B", "5.38 (×2): up, empty, 68% on B, 24% on N", "5.66: up, empty, 39% on B, 38% on N, 19% on H, 5% on Cu", "0.75: down, empty, 55% on N, 34% on Cu, 9% on B", "1.43: down, empty, 54% on N, 33% on Cu, 12% on B", "3.84: down, empty, 63% on Cu, 20% on N, 13% on B", "5.41 (×2): down, empty, 68% on B, 24% on N"], "r²SCAN+rVV10 with spin–orbit coupling": ["0.60: empty", "2.93: empty", "3.20: empty", "4.66 (×3): empty", "4.69: empty", "5.10 (×4): empty", "5.20 (×3): empty"]}, "charge_correction_eV": 0.93, "nearest_atoms": ["Cu 0.14 0.08 1.55", "H -0.39 -0.22 -0.60", "N -1.03 -0.59 0.10", "N 0.20 1.79 0.90", "N 1.65 -0.72 0.90", "B -1.00 -2.08 0.16", "B -2.30 0.17 0.16", "B -1.03 2.37 0.44", "B 1.54 -2.08 0.44", "B 2.79 0.13 0.60", "B 1.51 2.35 0.60", "N 0.26 -2.74 0.24", "N -2.25 1.60 0.24", "N 2.73 1.58 0.55"], "next_states_found": [{"higher_by_eV": {"HSE06": 0.04}, "net_spin_μB": 0, "structure": "One Cu lies 1.15 Å along the normal and 0.12 Å sideways from a site of B, with 3 N at 1.83 (×2) and 2.07 Å. One H lies 0.90 Å along the normal and 0.70 Å sideways from a site of B, with 1 N at 1.01 Å. The sheet bends by 0.5 Å across the cell. The Cu and the H are 2.23 Å apart. Its moments are opposed (a broken-symmetry state), so this isn't a true gap between multiplets."}]}, {"charge": 0, "method": "HSE06", "net_spin_μB": 1, "structure": "One Cu lies 1.26 Å along the normal and 0.06 Å sideways from a site of B, with 3 N at 1.82 (×2) and 2.34 Å. One H lies 0.74 Å along the normal and 0.58 Å sideways from a site of B, with 1 N at 1.01 Å. The sheet bends by 0.6 Å across the cell. The Cu and the H are 2.17 Å apart.", "largest_moments_μB": ["Cu 0.57", "N 0.17", "N 0.17"], "Bader_charges_e": ["Cu +0.92", "H +0.42"], "one_electron_levels_in_the_gap_eV": {"HSE06": ["0.16: up, filled, 77% on N, 12% on B, 10% on Cu", "4.16: up, empty, 69% on Cu, 18% on N, 11% on B", "0.19: down, filled, 78% on N, 10% on B, 10% on Cu", "2.91: down, empty, 55% on Cu, 36% on N, 8% on B", "4.35: down, empty, 68% on Cu, 19% on N, 12% on B"], "r²SCAN+rVV10 with spin–orbit coupling": ["0.08: filled", "0.11: filled", "0.45: filled", "0.48: filled", "1.80: empty", "3.51: empty", "3.75: empty"]}, "nearest_atoms": ["Cu 0.13 0.08 1.61", "H -0.32 -0.18 -0.50", "N -1.15 -0.66 -0.21", "N 0.14 1.71 0.82", "N 1.55 -0.74 0.83", "B -2.34 0.11 -0.03", "B -1.07 -2.09 -0.03", "B -1.07 2.31 0.36", "B 1.46 -2.08 0.37", "B 1.42 2.31 0.61", "B 2.71 0.08 0.61", "N -2.30 1.55 0.12", "N 0.19 -2.77 0.13", "N 2.67 1.54 0.61"]}, {"charge": -1, "method": "HSE06", "net_spin_μB": 0, "structure": "One Cu lies 1.49 Å along the normal and 0.14 Å sideways from a site of B, with 2 N at 1.89 Å. From it, that site's other neighbours are 1 N at 2.63 Å. One H lies 0.43 Å along the normal and 0.50 Å sideways from a site of B, with 1 N at 1.01 Å. The sheet bends by 0.8 Å across the cell. The Cu and the H are 2.15 Å apart.", "Bader_charges_e": ["Cu +0.54", "H +0.44"], "one_electron_levels_in_the_gap_eV": {"HSE06": ["0.01: filled, 78% on N, 15% on B, 6% on Cu", "0.26: filled, 84% on N, 12% on B", "0.40 (×2): filled, 57% on N, 32% on Cu, 9% on B", "1.09: filled, 94% on Cu", "1.41: filled, 71% on Cu, 21% on N, 7% on B", "1.65: filled, 70% on Cu, 24% on N, 5% on B", "1.80: filled, 63% on Cu, 28% on N, 8% on B", "2.94: filled, 58% on Cu, 34% on N, 7% on B", "5.60: empty, 48% on Cu, 27% on N, 24% on B"], "r²SCAN+rVV10 with spin–orbit coupling": ["0.03 (×2): filled", "0.26 (×2): filled", "0.45 (×2): filled", "0.61 (×2): filled", "1.90 (×2): filled", "2.12 (×2): filled", "2.31 (×2): filled", "2.38 (×2): filled", "3.41 (×2): filled"]}, "charge_correction_eV": 0.9, "nearest_atoms": ["Cu 0.23 0.13 2.09", "H -0.33 -0.19 0.04", "N -1.21 -0.70 0.04", "N 0.03 1.73 1.11", "N 1.51 -0.84 1.11", "B -2.39 0.08 0.20", "B -1.13 -2.11 0.20", "B -1.14 2.29 0.58", "B 1.41 -2.13 0.58", "B 2.61 -0.01 0.78", "B 1.30 2.26 0.78", "N -2.38 1.52 0.35", "N 0.12 -2.82 0.34", "N 2.57 1.48 0.76"]}], "lowest_neutral_shapes_of_the_search": [{"method": "r²SCAN+rVV10, roughly, in the small cell", "above_the_lowest_eV": 0.0, "net_spin_μB": 1, "structure": "One Cu lies 1.24 Å along the normal and 0.07 Å sideways from a site of B, with 3 N at 1.82 (×2) and 2.32 Å. One H lies 0.77 Å along the normal and 0.58 Å sideways from a site of B, with 1 N at 1.01 Å. The sheet bends by 0.4 Å across the cell. The Cu and the H are 2.16 Å apart."}, {"method": "r²SCAN+rVV10, roughly, in the small cell", "above_the_lowest_eV": 0.59, "net_spin_μB": 1, "structure": "One N lies 0.91 Å along the normal and 0.42 Å sideways from a site of N, with 1 H at 1.02 Å, 2 B at 1.53 Å and 1 Cu at 1.89 Å. One Cu lies 0.99 Å along the normal from a site of B, with 3 N at 1.80 (×2) and 1.89 Å. One H lies 1.83 Å along the normal and 0.98 Å sideways from a site of N, with 1 N at 1.02 Å. The two sites are 1.44 Å apart. The sheet bends by 0.5 Å across the cell. The Cu and the H are 2.55 Å apart."}, {"method": "r²SCAN+rVV10, roughly, in the small cell", "above_the_lowest_eV": 2.05, "net_spin_μB": 1, "structure": "One Cu lies 1.05 Å along the normal from a site of B, with 1 H at 1.46 Å and 3 N at 1.83 Å. One H lies 2.04 Å along the normal and 1.13 Å sideways from a site of B, with 1 Cu at 1.46 Å. The sheet bends by 0.5 Å across the cell. The Cu and the H are 1.46 Å apart."}], "run_times": ["r²SCAN+rVV10 single point in our DFT code (50 atoms): 9 s on 4 vCPUs (AMD EPYC).", "r²SCAN+rVV10 rough relaxations of the search, up to eight in turn, in our DFT code, 19 runs (51 atoms): 26 to 4,024 s each on 4 vCPUs (AMD EPYC 9755).", "relaxations with a learned potential, and not DFT (51 atoms): 4 s on one shared H100.", "r²SCAN+rVV10 single point in our DFT code, 5 runs (162 to 163 atoms): 28 to 150 s each on 16 vCPUs (AMD EPYC, AMD EPYC 9755, Intel Xeon 6975P-C).", "r²SCAN+rVV10 relaxation in our DFT code, 7 runs (163 atoms): 168 to 2,042 s each on 16 vCPUs (AMD EPYC 9755).", "HSE06 single point in our DFT code (162 atoms): 16 s on one H200.", "HSE06 relaxation in our DFT code, 9 runs (163 atoms): 19 to 38 s each on one H100.", "HSE06 search for a lower electronic state in our DFT code, 3 runs (163 atoms): 33 to 37 s each on one H100.", "r²SCAN+rVV10 search for a lower electronic state in our DFT code, 4 runs (163 atoms): 224 to 2,793 s each on 16 vCPUs (AMD EPYC 9755, Intel Xeon 6975P-C, Intel Xeon Platinum 8259CL).", "screened hybrid single point in our DFT code (162 atoms): 33 s on one H200.", "screened hybrid single point with a search for a lower electronic state in our DFT code, 3 runs (163 atoms): 47 to 102 s each on one H100.", "rev-vdW-DF2 single point in our DFT code (162 atoms): 27 s on 16 vCPUs (AMD EPYC).", "rev-vdW-DF2 relaxation with a search for a lower electronic state in our DFT code, 3 runs (163 atoms): 186 to 426 s each on 16 vCPUs (AMD EPYC 9755, Intel Xeon Platinum 8375C).", "r²SCAN+rVV10 spin–orbit single point in our DFT code (162 atoms): 14 s on one H200.", "r²SCAN+rVV10 spin–orbit single point with a search for a lower electronic state in our DFT code, 3 runs (163 atoms): 17 to 31 s each on one H100."]}